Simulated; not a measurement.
{"series": "Ions by the loss of hmds from Sn(hmds)X, in the gas", "what_changes": "the ligand X", "about": "These values are gathered from the members' own records, and the series may have further members that aren't given here. A pair of members is compared in the methods that have both. The methods disagree on it if two put it in opposite orders, each by more than any stated margin, and it's otherwise too close to tell if one is within that margin. Signs are counted likewise. A percentage is null where the mean size is within the margin. Agreement between methods doesn't show that they're right.", "quantities": [{"quantity": "the threshold at 0 K of dissociative attachment, with the electron on what is lost, in eV", "methods_and_checks": ["A threshold is the least energy that an electron has to bring for the parts at rest, with no barrier or resonance calculated, and a negative one means that the step gives out energy. Single points in PySCF, in a triple-zeta basis with diffuse functions (quadruple zeta for CCSD(T)), on ωB97X-D3(BJ) structures, with a shared spin–orbit shift and, unless the value is vertical, zero-point energy. A member may never have been made. Each ion has the lowest form that any start reached. Other isomers weren't searched for, and may lie lower. Thresholds of attachment aren't checked against measurements."], "members": [{"member": "e⁻ + SnF(hmds) → SnF + hmds⁻ (X = F)", "ωB97M-V": 0.96, "PBE0-D3(BJ)": 1.04, "r²SCAN-D4": 0.96, "B2GP-PLYP-D3(BJ)": 1.14}, {"member": "e⁻ + Sn(hmds)2 → Sn(hmds) + hmds⁻ (X = hmds, bis(trimethylsilyl)amido)", "ωB97M-V": 0.79, "PBE0-D3(BJ)": 0.83, "r²SCAN-D4": 0.69, "B2GP-PLYP-D3(BJ)": 0.9}, {"member": "e⁻ + Sn(hmds)(OH) → Sn(OH) + hmds⁻ (X = OH, hydroxo)", "ωB97M-V": 0.92, "PBE0-D3(BJ)": 0.98, "r²SCAN-D4": 0.88, "B2GP-PLYP-D3(BJ)": 1.09}], "agreement": {"margin": 0.05, "all methods": {"on_each_member's_sign": {"agree": 3, "disagree": 0}, "on_each_pair's_order": {"agree": 2, "disagree": 0, "too_close_to_tell": 1}}, "PBE0-D3(BJ) against ωB97M-V": {"on_each_member's_sign": {"agree": 3, "disagree": 0}, "on_each_pair's_order": {"agree": 2, "disagree": 0, "too_close_to_tell": 1}, "mean_difference": 0.06, "mean_absolute_difference_as_percent_of_the_mean_size": 6.7, "mean_absolute_difference_in_changes_between_members_as_percent_of_their_mean_size": 23.5}, "r²SCAN-D4 against ωB97M-V": {"on_each_member's_sign": {"agree": 3, "disagree": 0}, "on_each_pair's_order": {"agree": 2, "disagree": 0, "too_close_to_tell": 1}, "mean_difference": -0.0467, "mean_absolute_difference_as_percent_of_the_mean_size": 5.2, "mean_absolute_difference_in_changes_between_members_as_percent_of_their_mean_size": 58.8}, "B2GP-PLYP-D3(BJ) against ωB97M-V": {"on_each_member's_sign": {"agree": 3, "disagree": 0}, "on_each_pair's_order": {"agree": 2, "disagree": 0, "too_close_to_tell": 1}, "mean_difference": 0.153, "mean_absolute_difference_as_percent_of_the_mean_size": 17.2, "mean_absolute_difference_in_changes_between_members_as_percent_of_their_mean_size": 41.2}}}, {"quantity": "the threshold at 0 K of dissociative ionisation, in eV", "methods_and_checks": ["A threshold is the least energy that an electron has to bring for the parts at rest, with no barrier or resonance calculated, and a negative one means that the step gives out energy. Single points in PySCF, in a triple-zeta basis with diffuse functions (quadruple zeta for CCSD(T)), on ωB97X-D3(BJ) structures, with a shared spin–orbit shift and, unless the value is vertical, zero-point energy. A member may never have been made. Each ion has the lowest form that any start reached. Other isomers weren't searched for, and may lie lower. The check that follows covers only the members that are marked as within it. On 16 measured thresholds of dissociative ionisation (of halomethanes, three hydrides and three carbonyls), ωB97M-V is off by a mean of 0.25 eV (2.1%), which passes the limit of 3% that was set beforehand, as do its trends."], "members": [{"member": "e⁻ + SnF(hmds) → SnF⁺ + hmds + 2 e⁻ (X = F)", "ωB97M-V": 10.8, "PBE0-D3(BJ)": 10.76, "r²SCAN-D4": 10.74, "B2GP-PLYP-D3(BJ)": 10.98}, {"member": "e⁻ + Sn(hmds)2 → Sn(hmds)⁺ + hmds + 2 e⁻ (X = hmds, bis(trimethylsilyl)amido)", "ωB97M-V": 9.12, "PBE0-D3(BJ)": 8.97, "r²SCAN-D4": 8.87, "B2GP-PLYP-D3(BJ)": 9.19}, {"member": "e⁻ + Sn(hmds)(OH) → Sn(OH)⁺ + hmds + 2 e⁻ (X = OH, hydroxo)", "ωB97M-V": 10.2, "PBE0-D3(BJ)": 10.16, "r²SCAN-D4": 10.12, "B2GP-PLYP-D3(BJ)": 10.37}], "agreement": {"margin": 0.05, "all methods": {"on_each_member's_sign": {"agree": 3, "disagree": 0}, "on_each_pair's_order": {"agree": 3, "disagree": 0}}, "PBE0-D3(BJ) against ωB97M-V": {"on_each_member's_sign": {"agree": 3, "disagree": 0}, "on_each_pair's_order": {"agree": 3, "disagree": 0}, "mean_difference": -0.0767, "mean_absolute_difference_as_percent_of_the_mean_size": 0.8, "mean_absolute_difference_in_changes_between_members_as_percent_of_their_mean_size": 6.5}, "r²SCAN-D4 against ωB97M-V": {"on_each_member's_sign": {"agree": 3, "disagree": 0}, "on_each_pair's_order": {"agree": 3, "disagree": 0}, "mean_difference": -0.13, "mean_absolute_difference_as_percent_of_the_mean_size": 1.3, "mean_absolute_difference_in_changes_between_members_as_percent_of_their_mean_size": 11.3}, "B2GP-PLYP-D3(BJ) against ωB97M-V": {"on_each_member's_sign": {"agree": 3, "disagree": 0}, "on_each_pair's_order": {"agree": 3, "disagree": 0}, "mean_difference": 0.14, "mean_absolute_difference_as_percent_of_the_mean_size": 1.4, "mean_absolute_difference_in_changes_between_members_as_percent_of_their_mean_size": 6.5}}}, {"quantity": "the threshold at 0 K of dissociative attachment, with the electron on what remains, in eV", "methods_and_checks": ["A threshold is the least energy that an electron has to bring for the parts at rest, with no barrier or resonance calculated, and a negative one means that the step gives out energy. Single points in PySCF, in a triple-zeta basis with diffuse functions (quadruple zeta for CCSD(T)), on ωB97X-D3(BJ) structures, with a shared spin–orbit shift and, unless the value is vertical, zero-point energy. A member may never have been made. Each ion has the lowest form that any start reached. Other isomers weren't searched for, and may lie lower. Thresholds of attachment aren't checked against measurements."], "members": [{"member": "e⁻ + SnF(hmds) → SnF⁻ + hmds (X = F)", "ωB97M-V": 2.52, "PBE0-D3(BJ)": 2.32, "r²SCAN-D4": 2.18, "B2GP-PLYP-D3(BJ)": 2.72}, {"member": "e⁻ + Sn(hmds)2 → Sn(hmds)⁻ + hmds (X = hmds, bis(trimethylsilyl)amido)", "ωB97M-V": 2.32, "PBE0-D3(BJ)": 2.14, "r²SCAN-D4": 1.91, "B2GP-PLYP-D3(BJ)": 2.48}, {"member": "e⁻ + Sn(hmds)(OH) → Sn(OH)⁻ + hmds (X = OH, hydroxo)", "ωB97M-V": 2.73, "PBE0-D3(BJ)": 2.52, "r²SCAN-D4": 2.37, "B2GP-PLYP-D3(BJ)": 2.92}], "agreement": {"margin": 0.05, "all methods": {"on_each_member's_sign": {"agree": 3, "disagree": 0}, "on_each_pair's_order": {"agree": 3, "disagree": 0}}, "PBE0-D3(BJ) against ωB97M-V": {"on_each_member's_sign": {"agree": 3, "disagree": 0}, "on_each_pair's_order": {"agree": 3, "disagree": 0}, "mean_difference": -0.197, "mean_absolute_difference_as_percent_of_the_mean_size": 7.8, "mean_absolute_difference_in_changes_between_members_as_percent_of_their_mean_size": 7.3}, "r²SCAN-D4 against ωB97M-V": {"on_each_member's_sign": {"agree": 3, "disagree": 0}, "on_each_pair's_order": {"agree": 3, "disagree": 0}, "mean_difference": -0.37, "mean_absolute_difference_as_percent_of_the_mean_size": 14.7, "mean_absolute_difference_in_changes_between_members_as_percent_of_their_mean_size": 17.1}, "B2GP-PLYP-D3(BJ) against ωB97M-V": {"on_each_member's_sign": {"agree": 3, "disagree": 0}, "on_each_pair's_order": {"agree": 3, "disagree": 0}, "mean_difference": 0.183, "mean_absolute_difference_as_percent_of_the_mean_size": 7.3, "mean_absolute_difference_in_changes_between_members_as_percent_of_their_mean_size": 9.8}}}]}